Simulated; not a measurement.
{"formula": "KTlAs2", "space_group": "Pm", "property": "relaxed structure and formation energy", "method": {"name": "r²SCAN+rVV10", "program": "our DFT code"}, "notes": ["The values with spin–orbit coupling rest on a further run, with no atom moved. All the others leave it out. In our tests on six compounds, our DFT code and VASP differed by 0.01 eV per atom on average in the coupling's effect on the formation energy.", "The hull is built from a list of measured and predicted phases of these elements, in the same method. Most of those were relaxed by a learned potential and then loosely by DFT, which in a few left the potential's cell as it was.", "Without spin–orbit coupling, which lowers free atoms of Tl, Pb, Bi and Po, the cohesive energy is too high.", "The states at the Fermi level are averaged over about 0.1 eV.", "A label such as As1 counts that element's sites, in the structure's order.", "The formation energy is relative to bcc K, hcp Tl and grey As.", "Our list of phases has no other structure of this formula, so none was compared."], "values": {"formation_energy_eV_per_atom": -0.295, "energy_above_hull_meV_per_atom": 61, "cohesive_energy_eV_per_atom": 2.64, "band_gap_eV": 0.0, "states_at_fermi_level_per_eV_per_atom": 0.08, "unenhanced_sommerfeld_coefficient_mJ_per_K2_per_mol_of_atoms": 0.19, "density_g_per_cm3": 5.54, "volume_Å3_per_atom": 29.45, "magnetic_order": "none", "formation_energy_with_spin_orbit_eV_per_atom": -0.281, "band_gap_with_spin_orbit_eV": 0.0, "states_at_fermi_level_with_spin_orbit_per_eV_per_atom": 0.1, "dimensions_of_bonding": 3, "is_polar": true, "nearest_neighbours_Å": {"As–As": 2.49, "Tl–As": 2.91, "K–As": 3.34}, "neighbours": {"K": "6 As at 3.34 to 3.45 Å", "Tl": "5 As (1 at 2.91, 2 at 3.26 and 2 at 3.30 Å) and 2 Tl at 3.72 Å [1 more As at 3.88 Å]", "As1": "2 As at 2.49 Å (97° apart), 4 Tl (2 at 3.26 and 2 at 3.30 Å) and 2 K at 3.34 and 3.40 Å", "As2": "2 As at 2.49 Å (97° apart), 1 Tl at 2.91 Å and 4 K (2 at 3.42 and 2 at 3.45 Å)"}, "shortest_distances_of_other_pairs_Å": {"K–K": 3.72, "K–Tl": 3.86}, "lowest_mixture_of_other_formulas": [{"formula": "K3As7", "space_group": "Pbca", "share_of_atoms": 0.5, "formation_energy_eV_per_atom": -0.446, "structure_is_from": "the Materials Project"}, {"formula": "K2As3", "space_group": "Fmmm", "share_of_atoms": 0.25, "formation_energy_eV_per_atom": -0.531, "structure_is_by_analogy": true}, {"formula": "Tl", "share_of_atoms": 0.25}], "energy_above_that_mixture_meV_per_atom": 61}, "structure": {"cell": {"a": 5.147, "b": 3.716, "c": 6.329, "beta": 103.27}, "sites": [["K", "1a", 0, 0, 0], ["Tl", "1b", 0.3141, 0.5, 0.5859], ["As", "1a", 0.7705, 0, 0.4521], ["As", "1b", 0.5558, 0.5, 0.2136]], "relaxed_in": "r²SCAN+rVV10", "before_relaxation": {"source": "a calculated one from the Alexandria database", "space_group": "Pm", "cell": {"a": 5.265, "b": 3.796, "c": 6.548, "beta": 106.72}, "sites": [["K", "1a", 0, 0, 0], ["Tl", "1b", 0.339, 0.5, 0.5704], ["As", "1a", 0.7907, 0, 0.4463], ["As", "1b", 0.5701, 0.5, 0.207]]}}, "notes_on_the_results": {"notes": ["DFT reaches this structure both by itself and after a learned potential has taken the relaxation's first steps. No distortion of lower symmetry was looked for, except any that an order of spins or orbitals brings, so the crystal may be unstable against one.", "Through its 5 As, Tl shares edges with 4 Tl, and corners with 4 Tl (Tl–As–Tl 151°). That count leaves out K.", "No moments survive from a start with parallel spins.", "It has no gap, as the valence and conduction bands overlap, by at least 0.65 eV.", "With spin–orbit coupling it has no gap, as the valence and conduction bands overlap by at least 0.70 eV. Without it there is none, as they overlap by at least 0.65 eV. The two overlaps come from different k-points, so a change in them needn't all be the coupling's."], "on_the_method": {"known_error": "On compounds with a large volume per atom in our tests, it missed measured formation enthalpies by 0.06 eV per atom and volumes by 1.7% on average. Its competing phases and elements may have used any of our builds. Put on one zero, their energies agreed within 0.13 meV per atom in nine of ten, but about one magnetic run in fifty ended in another state."}}, "run_times": {"relaxation_and_ground_state": ["The learned potential PET-MAD, first guess at the structure, which DFT may not use (4 atoms): 16 s on 4 vCPUs (AMD EPYC).", "Our DFT code, r²SCAN+rVV10 single point, 4 runs (4 atoms): from 10 s (72 k-points, spin-polarised) to 20 s (280 k-points, spin-polarised, light settings) on 4 vCPUs (Intel Xeon), summing to 56 s.", "Our DFT code, r²SCAN+rVV10 relaxation, 3 runs (4 atoms): from 15 s (72 k-points, 2 steps) to 27 s (150 k-points, 8 steps) on 4 vCPUs (Intel Xeon), summing to 66 s.", "Our DFT code, r²SCAN+rVV10 relaxation, 2 runs (4 atoms, 6 steps): 5 s (300 k-points) and 57 s (1,782 k-points) on 16 vCPUs.", "Our DFT code, r²SCAN+rVV10 single point with band energies, 2 runs (4 atoms, 360 k-points): 5 s (bands at 516 k-points) and 22 s (bands at 1,704 k-points) on 16 vCPUs.", "Our DFT code, r²SCAN+rVV10 single point with band energies, 2 runs (4 atoms, 360 k-points): 16 s (bands at 15 k-points) and 23 s (bands at 20 k-points) on 4 vCPUs (Intel Xeon).", "Our DFT code, r²SCAN+rVV10 single point with density of states (4 atoms, 1,152 k-points): 23 s on 16 vCPUs (Intel Xeon).", "Our DFT code, r²SCAN+rVV10+SOC single point with density of states (4 atoms, 1,152 k-points): 63 s on 16 vCPUs (Intel Xeon).", "Our DFT code, r²SCAN+rVV10+SOC single point with band energies (4 atoms, 1,152 k-points, bands at 15 k-points): 41 s on 16 vCPUs (Intel Xeon).", "Together these used 69 vCPU-minutes."]}}